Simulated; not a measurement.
{"formula": "LiCdZnF6", "space_group": "P4_2nm", "property": "orbital make-up of the electronic states", "method": {"name": "r²SCAN, with Löwdin's projections of the states", "program": "our DFT code", "known_error": "In our tests on 61 crystals, our DFT code and VASP agreed within 0.05 eV on a centre and 1 point on a share nine times in ten, but another choice of orbitals often changes a share by 10 to 60% of itself, and typically moves a centre by 0.1 eV, or by 0.3 for an early metal's d and 0.7 for a metal's p."}, "notes": ["Our DFT code projects the states on free atoms' orbitals, made orthogonal by Löwdin's method, and our own script averages over energy, so counts and shares are approximate.", "A shell's centre is the mean energy of the middle 80% of its filled states, over all its element's atoms, and its marks are the means around their 10% and 90% points. Its count includes its share of the bonds, so a formally empty shell has one too.", "What a shell has below the lowest energy that is counted, as in the 2s bands of N, O and F, is left out, so its count can be short.", "In our tests against measurement (in arXiv:1505.05245 and arXiv:2007.11150), r²SCAN put the d states of Zn and Cd 1.6 to 3.2 eV too high.", "Energies are from the Fermi level, and states are counted down to −12 eV, or −17 for Cd 4d and Zn 3d. A shell may have gaps between its marks, so its centre is a mean and needn't be a level. Weight in a distant band can pull a mark far out, and the centre too.", "Densities of states are of both spins, and are converged to about 5%, except beside narrow peaks and in dips. Those at the Fermi level are averaged over about 0.1 eV, so beside a steep edge they take in its tail.", "The rest of the states lies in shells that aren't named, such as most elements' outer s, or in no orbital, as between the atoms. Most metals' empty p shells aren't projected on, so their neighbours' counts and shares take in part of that weight.", "The remaining notes are on the crystal's structure and ground state.", "Without a U, r²SCAN can turn an insulating oxide or halide with moments into a metal.", "r²SCAN can give a metal moments that are too large, or that the real one lacks, and can choose the wrong order."], "caution": "The crystal's structure or ground state is in some doubt; see the notes after the results.", "structure": {"cell": {"a": 4.742, "c": 9.623}, "sites": [["Li", "2a", 0, 0, 0], ["Cd", "2a", 0, 0, 0.3358], ["Zn", "2a", 0, 0, 0.6655], ["F", "4c", 0.1829, 0.1829, 0.8285], ["F", "4c", 0.2021, 0.2021, 0.5158], ["F", "4c", 0.2129, 0.2129, 0.1628]], "relaxed_in": "r²SCAN", "starting_structure": "a calculated one from the Alexandria database"}, "values": {"filled_shells": {"Cd 4d": {"electrons_per_atom": 9.8, "centre_eV": -5.25, "lower_mark_eV": -6.1, "upper_mark_eV": -2.5}, "Zn 3d": {"electrons_per_atom": 9.8, "centre_eV": -4.02, "lower_mark_eV": -5.1, "upper_mark_eV": -1.3}, "F 2p": {"electrons_per_atom": 5.7, "centre_eV": -2.08, "lower_mark_eV": -4.7, "upper_mark_eV": -0.7}}, "states_at_the_fermi_level_per_eV_per_atom": 0.26, "mean_states_per_eV_per_atom_in_ranges_from_the_fermi_level": {"−1.5 to 0 eV": 1.14, "−0.3 to 0 eV": 0.38, "0 to 0.3 eV": 0.35, "0 to 1.5 eV": 0.074}, "shares_at_the_fermi_level_percent": {"F 2p": 72, "Zn 3d": 19, "Cd 4d": 8, "the rest": 1}, "states_at_the_fermi_level_per_eV_per_atom_of_its_element": {"Cd 4d": 0.19, "Zn 3d": 0.44, "F 2p": 0.28}}, "ground_state": {"method": "r²SCAN", "program": "our DFT code", "energy_above_hull_meV_per_atom": 46, "magnetic_order": "ferromagnetic", "kind_of_order_is_decided_in_this_method": false}, "notes_on_the_results": {"notes": ["Within 1.5 eV of the Fermi level the density of states, per eV and atom and averaged over about 0.1 eV, is highest (1.83) at −1.35 eV. It stays above half of that from −2.28 to −0.68 eV, which reaches beyond those 1.5 eV. Within 1.5 eV of the Fermi level it is lowest (0.000) at the upper end of that range.", "The remaining notes are on the crystal's structure and ground state.", "The magnetic order is undecided, since the lowest states are too close to rank with confidence."]}, "run_times": {"this_property": ["Our DFT code, r²SCAN single point with density of states (18 atoms, 256 k-points, 1,372-point k-mesh for the density of states, spin-polarised): 1.9 min on 16 vCPUs (Intel Xeon)."]}}